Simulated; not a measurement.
{"material": "amorphous SiO₂/largely crystalline HfO₂ with an oxide layer of 75% Ga and 25% Tl", "family": "dipole layers between amorphous silica and largely crystalline hafnia", "design": {"dopant": "Tl", "codopant": "Ga", "share": 75}, "added_cations_1e14_per_cm2": {"Ga": 5.44, "Tl": 1.81}, "method": "Learned potentials made this structure. NEP89 quenched the two films, and PET-MAD relaxed them, and then, with every mass set to 25 u, melted the middle of the stack at 5000 K, held it at 3200 K for 4.5 ps, cooled it to 1400 K in 9 ps and then to 100 K, and relaxed it. r²SCAN at 500 eV (PAW, Γ point, dipole correction) then relaxed it for up to 12 steps, towards 0.12 eV/Å. Atoms tagged 0 stayed where the potentials put them, and those tagged 2 moved as one body. The undoped stacks' and crystalline oxides' values were calculated beforehand in the DFT code, with the same PAW files. A threshold shift is the vacuum step of a blank, which is the same stack with a layer of HfO₂, less this stack's.", "check_against_measurements": "This method missed its check: for six elements, differences between mean shifts were 0.32 V off, where 0.25 was allowed and predicting no change gives 0.44. That supports a large change's direction, and not its size. The other quantities are unchecked. No measured shift was compared for Ga. No measured shift was compared for Tl.", "limits": "There is no silicon channel, gate metal or fixed charge, and the layer was put at the interface by hand. The potentials have no explicit long-range electrostatics. PET-MAD's energies favour large dipoles more than r²SCAN's do, so it probably exaggerates differences between layers. The slab's free faces can set its gap. The melt's height is fixed by an assumed volume for each oxide, which the added thickness mostly repeats.", "note": "This is one small glass. Its step scatters from glass to glass by 0.6 to 1.2 V, depending on the layer, so only the mean of many is a prediction. A state's shares are as the DFT code divides it among the atoms, and another division would give other shares.", "zero_of_the_shifts": "The blank only adds HfO₂ to HfO₂, which should shift nothing, yet its vacuum step lies 0.26 ± 0.05 V from that of the stack with no layer, for an unknown cause. So the zero of these shifts is unsure by about that much, and those from the blank were mostly more negative than the measured ones.", "threshold_shift_of_all_cells_V": {"mean": -0.435, "standard_error": 0.077, "cells": 125, "mean_from_the_stack_with_no_layer": -0.174}, "r2SCAN": {"vacuum_step_hafnia_less_silica_eV": -1.17, "slab_gap_eV": 3.852, "highest_filled_state_shares": {"O": 0.95, "Si": 0.0, "Hf": 0.02, "Tl": 0.0, "Ga": 0.03}, "lowest_empty_state_shares": {"O": 0.49, "Si": 0.02, "Hf": 0.1, "Tl": 0.07, "Ga": 0.33}, "threshold_shift_V": -0.829, "largest_force_left_eV_per_angstrom": 0.109, "dopants": {"Ga": {"effective_coordination_number": 4.21, "oxygen_bond_angstrom": 1.884, "share_of_its_oxygens_on_Si": 0.05, "share_of_its_oxygens_on_Hf": 0.74}, "Tl": {"effective_coordination_number": 3.13, "oxygen_bond_angstrom": 2.614, "share_of_its_oxygens_on_Si": 0.14, "share_of_its_oxygens_on_Hf": 0.71}}, "Si_O_Si_bridges": 47, "oxygens_on_one_Si": 2, "O_O_bonds": 0}, "HSE06_on_that_structure": {"vacuum_step_hafnia_less_silica_eV": -1.252, "slab_gap_eV": 4.839}, "structure_from_the_learned_potentials": {"cell_angstrom": [10.5, 10.5, 29.0], "elements": "O O O O Si O O Si O O O Si O O Si O O Si O O O O O O O O O O Si O Si O Si O O Si O Si O O O O Si O Si O O Si O O Si Si Si O O Si O O O O O Si Si O Si Si O Si Si Si O O O O O O O O O O O Hf Hf O Hf Hf O O O O O O O O O O O O O Hf O Hf O Hf O O O Hf O O O O Hf O O O O O Hf O Hf O Hf Hf Hf Hf Hf Hf Hf Hf O O O Hf Hf O O Hf O O O Hf O Hf Tl Ga O O O O Ga O Tl Ga Ga O Ga O O O O Ga", "tags": "101111010100111100110011010010011000100010010101010101110000000101001001112111112221212111222121222222121211122211112212112111112122122222221112111111111111111111", "positions_angstrom": [[0.897, 1.89, 10.008], [8.316, 8.392, 5.552], [4.917, 3.997, 11.812], [1.474, 0.333, 12.234], [1.847, 1.774, 12.841], [8.73, 4.632, 12.555], [6.318, 6.711, 5.373], [4.768, 2.385, 11.682], [1.421, 1.264, 5.627], [6.758, 0.467, 10.134], [6.534, 1.057, 6.052], [5.37, 5.598, 6.065], [4.61, 9.405, 10.47], [4.45, 5.087, 9.608], [8.683, 8.77, 11.599], [0.562, 2.869, 12.261], [9.181, 1.003, 5.693], [1.27, 0.757, 8.924], [7.849, 9.996, 12.318], [8.879, 1.617, 11.343], [0.269, 9.429, 5.828], [5.67, 9.144, 5.86], [8.323, 7.361, 12.287], [3.324, 7.435, 9.258], [2.613, 5.385, 7.668], [6.767, 5.599, 11.057], [7.86, 4.992, 8.229], [8.038, 2.604, 7.41], [5.182, 5.397, 11.021], [3.978, 0.631, 5.828], [2.709, 4.539, 6.284], [9.184, 6.056, 10.28], [3.74, 8.038, 10.718], [3.137, 3.019, 6.581], [5.168, 0.045, 8.125], [8.206, 8.943, 8.452], [1.33, 9.882, 9.759], [0.126, 0.5, 6.211], [1.202, 4.577, 5.692], [2.591, 0.856, 7.997], [3.376, 2.129, 12.458], [9.595, 8.329, 7.874], [6.825, 8.054, 6.134], [4.514, 6.826, 11.519], [2.78, 1.459, 6.496], [4.516, 1.621, 10.249], [8.992, 4.563, 5.89], [8.263, 5.872, 11.635], [10.44, 6.802, 5.899], [6.215, 1.749, 12.268], [10.389, 5.257, 6.372], [1.24, 9.513, 11.341], [3.793, 6.082, 8.509], [10.282, 8.966, 11.717], [9.518, 3.608, 9.927], [7.431, 0.874, 11.541], [3.939, 5.173, 5.396], [8.042, 10.459, 7.887], [7.034, 8.044, 7.763], [0.086, 0.824, 7.823], [4.993, 6.322, 7.466], [9.786, 8.22, 6.258], [7.77, 4.099, 6.88], [8.241, 8.799, 10.04], [9.235, 4.966, 9.099], [5.21, 0.231, 9.715], [6.305, 4.276, 6.221], [5.329, 0.082, 6.502], [10.16, 2.5, 10.864], [7.97, 1.132, 6.775], [10.423, 5.112, 8.007], [2.418, 8.425, 11.574], [1.194, 7.283, 15.681], [4.266, 1.878, 17.884], [5.731, 7.085, 23.573], [2.059, 7.08, 19.979], [4.59, 3.56, 20.052], [7.703, 5.614, 18.923], [4.582, 0.128, 20.043], [6.957, 0.412, 18.908], [8.494, 1.833, 21.81], [1.774, 8.83, 23.199], [4.36, 0.081, 22.1], [1.702, 1.813, 17.781], [9.607, 3.583, 22.1], [2.926, 3.642, 17.818], [5.772, 5.328, 21.617], [9.952, 7.034, 19.98], [10.04, 10.366, 16.222], [6.921, 3.269, 18.992], [8.173, 7.079, 23.625], [2.921, 0.081, 23.623], [3.245, 5.332, 21.811], [1.756, 1.87, 14.393], [0.48, 7.083, 23.571], [1.853, 3.638, 19.492], [5.731, 3.581, 23.574], [0.523, 8.829, 21.614], [2.922, 3.581, 23.627], [1.773, 5.331, 23.199], [8.172, 0.08, 23.623], [7.026, 8.83, 23.2], [7.323, 9.583, 16.388], [1.774, 1.829, 23.199], [2.244, 8.577, 17.942], [0.522, 5.332, 21.613], [7.915, 4.132, 16.317], [0.925, 8.721, 19.583], [5.014, 7.088, 19.658], [3.244, 1.832, 21.81], [8.496, 8.83, 21.81], [8.493, 5.332, 21.809], [5.856, 5.093, 19.456], [10.151, 8.617, 17.977], [9.629, 2.319, 14.739], [6.955, 6.554, 14.589], [8.172, 3.582, 23.626], [5.772, 1.823, 21.617], [3.784, 7.153, 17.938], [0.521, 1.822, 21.615], [5.585, 1.832, 19.442], [9.799, 0.094, 19.864], [7.024, 1.829, 23.201], [5.944, 9.12, 19.473], [0.622, 1.579, 15.996], [0.932, 5.477, 19.546], [8.649, 3.853, 18.142], [0.454, 1.79, 19.454], [4.359, 3.582, 22.103], [3.074, 0.077, 17.941], [2.922, 7.08, 23.624], [5.772, 8.829, 21.616], [1.853, 0.076, 19.558], [9.61, 0.082, 22.098], [7.024, 5.331, 23.201], [3.244, 8.831, 21.81], [0.481, 3.583, 23.569], [4.359, 7.083, 22.1], [5.732, 0.082, 23.572], [0.48, 0.081, 23.571], [9.551, 1.939, 17.812], [8.627, 10.124, 17.815], [4.648, 9.178, 17.992], [9.61, 7.082, 22.098], [7.255, 1.723, 15.238], [8.836, 7.039, 18.424], [4.606, 5.017, 17.905], [5.07, 7.22, 16.43], [2.063, 10.39, 16.204], [8.369, 7.066, 16.636], [6.771, 7.873, 15.967], [10.155, 5.374, 17.86], [5.079, 5.123, 15.071], [8.361, 5.69, 15.411], [9.868, 3.785, 13.74], [9.819, 3.558, 19.944], [0.87, 8.885, 16.418], [1.612, 3.83, 16.278], [10.084, 5.245, 14.836], [2.233, 5.711, 17.83], [7.73, 8.502, 18.882], [0.858, 5.583, 16.275]]}, "structure_after_r2SCAN": {"cell_angstrom": [10.5, 10.5, 29.0], "elements": "O O O O Si O O Si O O O Si O O Si O O Si O O O O O O O O O O Si O Si O Si O O Si O Si O O O O Si O Si O O Si O O Si Si Si O O Si O O O O O Si Si O Si Si O Si Si Si O O O O O O O O O O O Hf Hf O Hf Hf O O O O O O O O O O O O O Hf O Hf O Hf O O O Hf O O O O Hf O O O O O Hf O Hf O Hf Hf Hf Hf Hf Hf Hf Hf O O O Hf Hf O O Hf O O O Hf O Hf Tl Ga O O O O Ga O Tl Ga Ga O Ga O O O O Ga", "tags": "101111010100111100110011010010011000100010010101010101110000000101001001112111112221212111222121222222121211122211112212112111112122122222221112111111111111111111", "positions_angstrom": [[0.863, 1.907, 9.959], [8.316, 8.392, 5.552], [4.895, 3.989, 11.808], [1.496, 0.357, 12.322], [1.753, 1.855, 12.913], [8.601, 4.756, 12.515], [6.318, 6.711, 5.373], [4.698, 2.37, 11.749], [1.421, 1.264, 5.627], [6.726, 0.526, 10.136], [6.534, 1.057, 6.052], [5.37, 5.598, 6.065], [4.618, 9.385, 10.46], [4.416, 5.069, 9.601], [8.664, 8.841, 11.605], [0.598, 2.864, 12.21], [9.181, 1.003, 5.693], [1.27, 0.757, 8.924], [7.819, 10.051, 12.316], [8.857, 1.656, 11.328], [0.269, 9.429, 5.828], [5.67, 9.144, 5.86], [8.247, 7.432, 12.266], [3.32, 7.436, 9.254], [2.613, 5.385, 7.668], [6.698, 5.672, 10.982], [7.86, 4.992, 8.229], [8.038, 2.604, 7.41], [5.125, 5.39, 11.015], [3.978, 0.631, 5.828], [2.709, 4.539, 6.284], [9.142, 6.109, 10.236], [3.712, 8.044, 10.72], [3.137, 3.019, 6.581], [5.168, 0.045, 8.125], [8.206, 8.943, 8.452], [1.344, 9.912, 9.804], [0.126, 0.5, 6.211], [1.202, 4.577, 5.692], [2.591, 0.856, 7.997], [3.344, 2.16, 12.613], [9.595, 8.329, 7.874], [6.825, 8.054, 6.134], [4.44, 6.806, 11.528], [2.78, 1.459, 6.496], [4.43, 1.578, 10.327], [8.992, 4.563, 5.89], [8.182, 5.976, 11.557], [10.44, 6.802, 5.899], [6.174, 1.76, 12.296], [10.389, 5.257, 6.372], [1.241, 9.567, 11.395], [3.793, 6.082, 8.509], [10.266, 9.018, 11.743], [9.516, 3.647, 9.964], [7.411, 0.93, 11.542], [3.939, 5.173, 5.396], [8.042, 10.459, 7.887], [7.034, 8.044, 7.763], [0.086, 0.824, 7.823], [4.993, 6.322, 7.466], [9.786, 8.22, 6.258], [7.77, 4.099, 6.88], [8.242, 8.851, 10.039], [9.235, 4.966, 9.099], [5.184, 0.238, 9.728], [6.305, 4.276, 6.221], [5.329, 0.082, 6.502], [10.178, 2.527, 10.889], [7.97, 1.132, 6.775], [10.423, 5.112, 8.007], [2.408, 8.448, 11.599], [0.587, 7.679, 16.009], [3.443, 2.287, 18.104], [4.819, 7.484, 23.764], [1.119, 7.457, 20.265], [3.68, 3.977, 20.207], [6.835, 6.01, 19.096], [3.678, 0.523, 20.2], [6.1, 0.815, 19.121], [7.582, 2.233, 22.002], [0.862, 9.23, 23.39], [3.448, 0.481, 22.291], [0.884, 2.192, 17.965], [8.695, 3.983, 22.291], [2.138, 4.035, 18.086], [4.86, 5.727, 21.808], [9.049, 7.43, 20.166], [9.421, 10.869, 16.46], [6.039, 3.691, 19.169], [7.261, 7.479, 23.816], [2.009, 0.48, 23.815], [2.333, 5.731, 22.003], [1.508, 2.006, 14.467], [-0.432, 7.482, 23.762], [0.965, 4.001, 19.693], [4.819, 3.98, 23.766], [-0.389, 9.229, 21.805], [2.01, 3.98, 23.818], [0.861, 5.73, 23.39], [7.26, 0.48, 23.815], [6.114, 9.229, 23.392], [6.629, 10.053, 16.539], [0.862, 2.228, 23.391], [1.464, 8.978, 18.251], [-0.39, 5.731, 21.804], [7.2, 4.468, 16.437], [0.063, 9.109, 19.805], [4.158, 7.494, 19.776], [2.332, 2.232, 22.002], [7.584, 9.23, 22.001], [7.581, 5.732, 22.0], [4.982, 5.504, 19.626], [9.337, 9.028, 18.152], [9.253, 2.659, 14.781], [6.242, 7.054, 14.704], [7.26, 3.982, 23.818], [4.86, 2.222, 21.808], [3.005, 7.559, 18.005], [-0.391, 2.222, 21.806], [4.758, 2.237, 19.654], [8.924, 0.459, 20.07], [6.112, 2.229, 23.392], [5.109, 9.523, 19.665], [0.238, 1.93, 16.006], [0.052, 5.854, 19.766], [7.79, 4.23, 18.333], [-0.422, 2.186, 19.631], [3.447, 3.982, 22.295], [2.301, 0.47, 18.258], [2.01, 7.48, 23.816], [4.86, 9.228, 21.808], [0.96, 0.493, 19.789], [8.698, 0.481, 22.289], [6.112, 5.73, 23.393], [2.332, 9.23, 22.001], [-0.431, 3.982, 23.76], [3.447, 7.482, 22.292], [4.82, 0.482, 23.764], [-0.432, 0.481, 23.762], [8.56, 2.275, 18.15], [7.874, 10.609, 18.043], [3.872, 9.566, 18.144], [8.698, 7.481, 22.289], [6.757, 1.934, 15.265], [7.955, 7.458, 18.634], [3.794, 5.453, 18.027], [4.272, 7.706, 16.482], [1.453, 10.717, 16.424], [7.509, 7.464, 16.854], [6.012, 8.357, 16.121], [9.328, 5.74, 18.041], [4.077, 6.006, 14.713], [7.514, 6.096, 15.638], [9.283, 4.259, 14.079], [8.945, 3.987, 20.137], [0.133, 9.308, 16.667], [0.89, 4.182, 16.422], [9.3, 5.748, 15.096], [1.412, 6.078, 18.088], [6.896, 8.943, 19.07], [0.097, 5.98, 16.54]]}, "run_times": ["melt and quench of 2 cells with the learned potential PET-MAD, 64 runs (162 atoms): 3,101 to 7,456 s each on 4 vCPUs (AMD EPYC, Intel Xeon).", "r²SCAN relaxation, 126 runs (162 atoms): 112 to 1,014 s each on 16 vCPUs (AMD EPYC, Intel Xeon).", "HSE06 single point, 4 runs (162 atoms): 435 to 557 s each on 16 vCPUs (AMD EPYC)."]}